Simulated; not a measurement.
{"formula": "ZrS3", "space_group": "Cmcm", "property": "doping limits", "method": {"name": "r²SCAN+rVV10 supercells of the charged native defects, at one k-point, corrected for their size, and set against HSE06's band edges", "program": "VASP 6.6.1, with our DFT code for the band edges and the permittivity, and pydefect 0.10.1 for the correction", "known_error": "Where two crystals' limits differed by 0.75 eV or more, the one with the lower value had reached the higher measured carrier density in 26 of 26 p-type pairs, mostly against three oxides, and 36 of 47 n-type ones, and in wide gaps the limits can be too hopeful by 0.7 eV or more."}, "notes": ["The limits are from vacancies of Zr and S; the vacancy of a whole S₂ group; interstitial Zr and S; the antisites Zr on S and S on Zr. Net charges are in brackets, with any spin. The elements' usual charges are no guide here, so each is taken with its electrons paired at growing charges of both signs, up to one that is too great for it, and beyond 4 only as far as its ions' full charges lead. Unpaired electrons are tried where one of those states has a level for them. A listed state needn't be the defect's stable one anywhere in the gap, and at a high charge may include carriers that the host traps beside it. A defect that rebuilds its bonds in a way that wasn't calculated may cost less, which would make a limit too hopeful. No group was calculated as an interstitial. The supercell has 48 atoms, and its images lie 10.1 Å apart. There, at one mean-value k-point, away from Γ, VASP relaxed 103 defect structures with PBEsol, and then, with r²SCAN+rVV10, each defect's best at each charge that it held. A relaxation stops, often at its first step in the second functional, once it is predicted to gain under 4 meV more in the first or 8 meV in the second, and that gain is counted. One that runs out of steps may have up to 50 meV left. The size correction (after Kumagai and Oba) uses a static permittivity of 5.6 to 15.1 by axis.", "A limit is the Fermi level at which the first of these native defects costs nothing, and says nothing of whether a dopant dissolves or is shallow.", "The remaining notes are on the crystal's structure and ground state.", "The gap in r²SCAN+rVV10 is typically 20 to 30% too narrow, by our tests."], "caution": "The crystal's structure or ground state is in some doubt; see the notes after the results.", "structure": {"cell": {"a": 5.144, "b": 18.237, "c": 3.637}, "sites": [["Zr", "4c", 0, 0.1742, 0.25], ["S", "4c", 0, 0.7233, 0.25], ["S", "8g", 0.2015, 0.9118, 0.25]], "relaxed_in": "r²SCAN+rVV10", "starting_structure": "a calculated one from the Alexandria database"}, "values": {"host_band_gap_eV": 1.82, "p_type_limit_above_valence_band_eV": -0.37, "n_type_limit_below_conduction_band_eV": -0.6, "growth_for_these_limits": "the best for each doping"}, "ground_state": {"method": "r²SCAN+rVV10", "program": "our DFT code", "energy_above_hull_meV_per_atom": 7, "magnetic_order": "none"}, "notes_on_the_results": {"notes": ["Aligned by the mean electrostatic potential, HSE06's valence-band top lies 0.37 eV below r²SCAN+rVV10's, and its conduction-band bottom 0.19 eV above r²SCAN+rVV10's, whose gap is 1.27 eV with the supercell's settings. The chemical potentials are bounded by the crystal's competing phases, calculated in our DFT code with r²SCAN+rVV10 at 0 K. Any lower form of its own formula is ignored.", "p-type limit: −0.37 eV, counted from the valence-band top into the gap, and so inside the band. Only with the Fermi level there would Zr on S (4+) cost nothing. This is in the growth that favours p-type doping most, with chemical potentials, counted from the elements at 0 K, of −5.73 eV for Zr and 0.00 eV for S, in equilibrium with elemental S.", "In that growth, with the Fermi level at the valence-band top, the formation energies, in the order in which the donors would pin it, are 1.48 eV for Zr on S (4+), 1.91 eV for interstitial Zr (4+), 1.51 eV for interstitial Zr (3+, spin 1/2), 1.66 eV for Zr on S (3+, spin 1/2), 1.28 eV for interstitial Zr (2+), 1.39 eV for S on Zr (2+, spin 1), 2.93 eV for interstitial S (4+), 1.48 eV for the S₂ vacancy (2+), 3.04 eV for S on Zr (4+), 1.59 eV for the S vacancy (2+), 2.45 eV for S on Zr (3+, spin 1/2), 1.70 eV for Zr on S (2+), 1.93 eV for interstitial S (2+), 7.99 eV for Zr on S (6+), 6.95 eV for Zr on S (5+, spin 1/2), 1.65 eV for S on Zr (+, spin 1/2), 2.41 eV for the S vacancy (+, spin 1/2), 2.68 eV for interstitial Zr (+, spin 1/2) and 2.94 eV for the Zr vacancy (+, spin 1/2). Where a defect costs more at a greater charge, by these energies it never takes that charge with the Fermi level in the gap. Zr on S (4+) has 6 S at 2.44 to 2.75 Å, where S had 1 S at 2.07 Å, and lies 2.3 Å off the site, and one S atom has moved 1.8 Å towards the defect's site.", "n-type limit: −0.60 eV, counted from the conduction-band bottom into the gap, and so inside the band. Only with the Fermi level there would interstitial S (4−) cost nothing. This is in the growth that favours n-type doping most, with chemical potentials, counted from the elements at 0 K, of −4.71 eV for Zr and −0.34 eV for S, in equilibrium with solid ZrS₂ from the Materials Project.", "In that growth, with the Fermi level at the conduction-band bottom, the formation energies, in the order in which the acceptors would pin it, are 2.40 eV for interstitial S (4−), 1.92 eV for Zr on S (3−, spin 1/2), 1.73 eV for interstitial S (2−), 5.38 eV for S on Zr (6−), 4.59 eV for S on Zr (5−, spin 1/2), 3.68 eV for the Zr vacancy (4−), 1.86 eV for Zr on S (2−), 3.76 eV for S on Zr (4−), 2.82 eV for the Zr vacancy (3−, spin 1/2), 2.10 eV for interstitial Zr (2−), 3.52 eV for S on Zr (3−, spin 1/2), 2.53 eV for the Zr vacancy (2−), 5.23 eV for interstitial Zr (4−), 6.76 eV for interstitial Zr (5−, spin 1/2), 2.96 eV for S on Zr (2−), 6.04 eV for Zr on S (4−), 4.57 eV for interstitial Zr (3−, spin 1/2), 1.92 eV for Zr on S (−, spin 1/2), 1.96 eV for interstitial S (−, spin 1/2), 3.01 eV for the Zr vacancy (−, spin 1/2), 3.33 eV for the S₂ vacancy (−, spin 1/2) and 3.33 eV for S on Zr (−, spin 1/2). Where a defect costs more at a greater charge, by these energies it never takes that charge with the Fermi level in the gap. Interstitial S (4−) has 1 S at 1.99 Å, and one S atom has moved 0.8 Å away from it.", "The Zr vacancy (2+), the S vacancy (4+), the S vacancy (3+), the S₂ vacancy (4+), the S₂ vacancy (3+), interstitial S (+) and interstitial S (3+) are left out, since each doesn't hold that charge here, and takes electrons from the valence band or from distant atoms. The S₂ vacancy (+), the S vacancy (2−), the S vacancy (−), the S₂ vacancy (2−) and interstitial S (3−) are left out, since each doesn't hold that charge here, and gives electrons to the conduction band or to distant atoms. Whether a defect holds a charge was tested only in PBEsol or r²SCAN, so a state that is left out might be held with the Fermi level between r²SCAN's band edge and HSE06's. Both limits lie beyond r²SCAN's own band edges, so such a state could pin the Fermi level sooner. A hole or an electron in a wide orbital that is made of a band's own states is taken to move with that band's edge from r²SCAN to HSE06. The formation energies above include that change, which is 0.37 eV for the Zr vacancy (+, spin 1/2), 0.19 eV for interstitial Zr (+, spin 1/2), 0.73 eV for interstitial S (2+), 0.73 eV for S on Zr (4+), 0.73 eV for S on Zr (3+, spin 1/2), 0.19 eV for the S₂ vacancy (−, spin 1/2), 0.19 eV for interstitial Zr (5−, spin 1/2) and 0.38 eV for Zr on S (4−).", "The remaining notes are on the crystal's structure and ground state.", "The crystal lies 7 meV per atom above another structure of this formula, one from the Materials Project in space group P2_1/m."]}, "run_times": {"this_property": ["Our DFT code, r²SCAN single point, 2 runs (8 atoms): 4 s (60 k-points) and 17 s (200 k-points) on 4 vCPUs.", "Our DFT code, r²SCAN single point with band energies, 2 runs (8 atoms, 60 k-points): 6 s (bands at 4 k-points) and 22 s (bands at 83 k-points) on 4 vCPUs.", "Our DFT code, HSE06 single point with band energies (8 atoms, 96 k-points, bands at 1 k-point): 38 s on 16 vCPUs (AMD EPYC).", "Our DFT code, r²SCAN single point with band energies (8 atoms, 140 k-points, bands at 4 k-points): 6 s on 4 vCPUs (AMD EPYC).", "Our DFT code, r²SCAN DFPT Γ-point phonons, permittivity and Born charges with their ground state (8 atoms, 120 k-points, further k-points of its own for the field's response): 26 s on 16 vCPUs (AMD EPYC).", "pydefect, finite-size charge corrections, 146 runs: 2 to 4 s each on 4 vCPUs, summing to 5.6 min.", "Its runs, timed or not, include those on the perfect crystal, and any on an element, but not those behind its hull of competing phases."]}}